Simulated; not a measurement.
{"formula": "Zr6RhAu5", "space_group": "C2/m", "property": "magnetic ground state among collinear orders", "method": {"name": "r²SCAN", "program": "dft", "known_error": "On metals with no moment on V to Ni or in an f shell in our tests, it told rightly whether a magnet has a net moment or is an antiferromagnet in 4 of 7, gave moments to 7 of 18 that have no magnetic order, and made weak magnets' moments several times too large. Its competing phases and elements may have used any of our builds. Put on one zero, their energies agreed within 0.13 meV per atom in nine of ten, but about one magnetic run in fifty ended in another state."}, "notes": ["The moments are spins alone, and a site's is that within a sphere whose radius is about 0.4 of its atom's shortest bond.", "A label such as Zr1 counts that element's sites, in the structure's order.", "The values with spin–orbit coupling rest on a further run, with no atom moved and the spins started along c. All the others leave it out."], "caution": "Some of these results are doubtful; see the notes after them.", "structure": {"cell": {"a": 14.618, "b": 6.508, "c": 5.049, "beta": 104.53}, "sites": [["Zr", "4g", 0, 0.2452, 0], ["Zr", "8j", 0.1608, 0.2441, 0.7179], ["Rh", "2c", 0, 0, 0.5], ["Au", "2d", 0, 0.5, 0.5], ["Au", "4i", 0.1703, 0, 0.2489], ["Au", "4i", 0.3306, 0, 0.7504]], "relaxed_in": "r²SCAN", "starting_structure": "a calculated one from the Alexandria database"}, "values": {"magnetic_order": "antiferromagnetic", "kind_of_order_is_decided_in_this_method": true, "net_moment_μB_per_formula_unit": 0.0, "site_moments_μB": {"Zr1": [0.44, -0.44], "Zr2": [0.19, -0.19]}, "with_spin_orbit": {"sizes_of_spin_moments_μB": {"Zr": {"from": 0.19, "to": 0.44}}}, "without_it_on_the_same_k_points": {"sizes_of_spin_moments_μB": {"Zr": {"from": 0.19, "to": 0.44}}}, "list_of_orders": [{"order": "the ground state's order (spins opposed in none of the Zr1–Zr1 pairs at 3.19 Å, half of the Zr2–Zr2 pairs at 3.34 Å, all of the Zr1–Zr2 pairs at 3.79 Å and all of the Zr1–Zr1 pairs at 5.05 Å)", "energy_meV_per_magnetic_atom": -20}, {"order": "spins opposed in all of the Zr1–Zr1 pairs at 3.19 Å and none at 5.05 Å (0.4 μB on only 1/3 of the Zr)", "energy_meV_per_magnetic_atom": -10.9}, {"order": "spins opposed in none of the Zr1–Zr1 pairs at 3.19 Å, half of the Zr2–Zr2 pairs at 3.34 Å, none of the Zr1–Zr2 pairs at 3.79 Å and none of the Zr1–Zr1 pairs at 5.05 Å", "energy_meV_per_magnetic_atom": -1.8}, {"order": "parallel spins (0.4 μB on only 1/3 of the Zr)", "energy_meV_per_magnetic_atom": 0}]}, "ground_state": {"method": "r²SCAN", "program": "dft", "energy_above_hull_meV_per_atom": 77}, "notes_on_the_results": {"notes": ["By their coarse meshes of k-points, the list's energies can be several meV off.", "The crystal's relaxation began in space group Immm with 12 atoms in the primitive cell, and didn't keep that symmetry.", "Spins are parallel out to 3.32 Å, and opposed in all of the Zr1–Zr1 pairs at 5.05 Å and in all at 5.97 Å. That leaves out the Zr atoms with smaller moments. DFT often gives a metal weak moments that the real one lacks, so this one's may not be real.", "This is the lowest state found from 27 collinear starts. The list's distances and energies, per magnetic atom, are from rougher runs with fewer k-points, on one structure close to the final one. With the two compared states relaxed and with the full k-points, this state lies 60 meV per magnetic atom below the state without moments. In the list, the lowest state with parallel spins has a net 2.2 μB per formula unit, and the compared run has 0.0. The list leaves out further states, from +8.3 up. The atoms that count as magnetic here are 1/3 of the Zr.", "A start with parallel spins that is relaxed from this order's structure ends 21 meV per magnetic atom above it. So the larger difference holds a change of structure, and isn't only a coupling of the spins.", "The state without moments gains 81 meV per magnetic atom by a distortion that changes the crystal's symmetry, to which an opposed order led, and the comparison allows for that.", "Parallel spins lie much closer to this order in the list than the final runs imply. So the final difference may be too large for a coupling of the spins."]}}